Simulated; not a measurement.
{"formula": "CoAlTeO6", "space_group": "C2/c", "property": "Bader charges", "method": {"name": "r²SCAN+U (U = 2.3 eV on Co), with Bader's analysis of the density", "program": "our DFT code", "known_error": "In our tests on over 100 crystals, our DFT code's and VASP's mean charges of an element differed by 0.01 e in the median, and by about 0.3 e at most, in perchlorates, where our DFT code's match a calculation with all the electrons."}, "notes": ["A Bader charge is not an oxidation state: in a salt it's usually smaller, and in an alloy it also counts how the atoms share the space.", "Our own script averages the atoms' charges, and gives any maximum of the density on a bond between two like atoms of a non-metal or metalloid to those atoms.", "The values leave out spin–orbit coupling.", "The remaining notes are on the crystal's structure and ground state.", "The crystal's structure is within 0.1 Å of space group P-31c.", "In our tests on oxides, the gap in r²SCAN with a U missed measured ones by 0.5 eV on average, and was about as often too wide as too narrow.", "r²SCAN+U can choose the wrong magnetic order, or give one to a crystal that really has none.", "With a U, an order of the d orbitals can distort a crystal far more than it really does."], "structure": {"cell": {"a": 4.897, "b": 8.546, "c": 8.689, "beta": 90.13}, "sites": [["Co", "4a", 0, 0, 0], ["Al", "4e", 0, 0.334, 0.25], ["Te", "4e", 0, 0.667, 0.25], ["O", "8f", 0.1562, 0.4986, 0.3682], ["O", "8f", 0.169, 0.1739, 0.3688], ["O", "8f", 0.1768, 0.1721, 0.868]], "relaxed_in": "r²SCAN+U (U = 2.3 eV on Co)", "starting_structure": "a calculated one from the Alexandria database"}, "values": {"mean_charges_e": {"Co": 1.84, "Al": 2.59, "Te": 3.45, "O": -1.31}, "mean_basin_volumes_Å3": {"Co": 8.0, "Al": 3.1, "Te": 8.3, "O": 11.9}}, "ground_state": {"method": "r²SCAN+U", "program": "our DFT code", "energy_above_hull_meV_per_atom": 108, "magnetic_order": "antiferromagnetic", "kind_of_order_is_decided_in_this_method": false}, "notes_on_the_results": {"notes": ["The remaining notes are on the crystal's structure and ground state.", "The crystal's relaxation began in space group P-31c with 18 atoms in the primitive cell, and didn't keep that symmetry."]}, "run_times": {"this_property": ["Our DFT code, r²SCAN+U single point with Bader charges (18 atoms, 256 k-points, spin-polarised): 53 s on 16 vCPUs (AMD EPYC)."]}}